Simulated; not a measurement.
{"formula": "NaLiGaI3", "space_group": "P2_1/m", "property": "relaxed structure and formation energy", "method": {"name": "r²SCAN+rVV10", "program": "our DFT code"}, "notes": ["The values with spin–orbit coupling rest on a further run, with no atom moved. All the others leave it out. In our tests on six compounds, our DFT code and VASP differed by 0.01 eV per atom on average in the coupling's effect on the formation energy.", "The hull is built from a list of measured and predicted phases of these elements, in the same method. Most of those were relaxed by a learned potential and then loosely by DFT, which in a few left the potential's cell as it was.", "A label such as I1 counts that element's sites, in the structure's order.", "The formation energy is relative to bcc Na, bcc Li, α-Ga and solid I₂.", "Our list of phases has no other structure of this formula, so none was compared.", "The gap of a halide in r²SCAN+rVV10 is typically 25 to 35% too narrow, by our tests."], "caution": "Some of these results are doubtful; see the notes after them.", "values": {"formation_energy_eV_per_atom": -0.98, "energy_above_hull_meV_per_atom": 105, "cohesive_energy_eV_per_atom": 2.67, "band_gap_eV": 3.14, "gap_is_direct": true, "least_direct_gap_eV": 3.14, "density_g_per_cm3": 3.78, "volume_Å3_per_atom": 35.15, "magnetic_order": "none", "formation_energy_with_spin_orbit_eV_per_atom": -0.966, "band_gap_with_spin_orbit_eV": 3.07, "least_direct_gap_with_spin_orbit_eV": 3.07, "dimensions_of_bonding": 3, "is_polar": false, "nearest_neighbours_Å": {"Li–I": 2.73, "Ga–I": 3.12, "Na–I": 3.17}, "neighbours": {"Na": "5 I (2 at 3.17, 2 at 3.22 and 1 at 3.32 Å) [NaI₅ square pyramid; 2 more I at 3.98 Å]", "Li": "4 I (1 at 2.73, 2 at 2.74 and 1 at 2.79 Å) [LiI₄ tetrahedron, angles 100 to 115°]", "Ga": "6 I at 3.12 to 3.56 Å [GaI₆ octahedron, uneven bonds, angles 84 to 95°]", "I1": "1 Li at 2.73 Å, 3 Na (2 at 3.22 and 1 at 3.32 Å) and 2 Ga at 3.30 Å", "I2": "3 Ga (1 at 3.12 and 2 at 3.22 Å) and 2 Na at 3.17 Å", "I3": "3 Li (2 at 2.74 and 1 at 2.79 Å) and 1 Ga at 3.56 Å"}, "shortest_distances_of_other_pairs_Å": {"Li–Li": 3.27, "Li–Ga": 3.9}, "lowest_mixture_of_other_formulas": [{"formula": "LiGaI3", "space_group": "P2_1/m", "share_of_atoms": 0.417, "formation_energy_eV_per_atom": -0.88, "structure_is_from": "the Materials Project"}, {"formula": "NaI", "space_group": "Fm-3m", "share_of_atoms": 0.333, "formation_energy_eV_per_atom": -1.472, "structure_is_from": "the Materials Project"}, {"formula": "LiI", "space_group": "Fm-3m", "share_of_atoms": 0.167, "formation_energy_eV_per_atom": -1.365, "structure_is_from": "the Materials Project"}, {"formula": "Ga", "share_of_atoms": 0.083}], "energy_above_that_mixture_meV_per_atom": 105}, "structure": {"cell": {"a": 9.213, "b": 4.494, "c": 10.375, "beta": 100.88}, "sites": [["Na", "2e", 0.1688, 0.25, 0.1845], ["Li", "2e", 0.0921, 0.25, 0.597], ["Ga", "2e", 0.6525, 0.25, 0.149], ["I", "2e", 0.0865, 0.25, 0.8588], ["I", "2e", 0.5958, 0.25, 0.8426], ["I", "2e", 0.7897, 0.25, 0.4939]], "relaxed_in": "r²SCAN+rVV10", "before_relaxation": {"source": "a calculated one from the Alexandria database", "space_group": "P2_1/m", "cell": {"a": 9.3, "b": 4.611, "c": 11.19, "beta": 102.79}, "sites": [["Na", "2e", 0.1713, 0.25, 0.144], ["Li", "2e", 0.0803, 0.25, 0.5978], ["Ga", "2e", 0.657, 0.25, 0.152], ["I", "2e", 0.0702, 0.25, 0.8462], ["I", "2e", 0.5908, 0.25, 0.85], ["I", "2e", 0.79, 0.25, 0.4636]]}}, "notes_on_the_results": {"notes": ["DFT reaches this structure both by itself and after a learned potential has taken the relaxation's first steps. No distortion of lower symmetry was looked for, except any that an order of spins or orbitals brings, so the crystal may be unstable against one.", "The crystal's relaxation moved far from the starting structure.", "Through its 5 I, Na shares edges with 4 Na and 4 Ga, and corners with 3 Li and 4 Ga. Through its 4 I, Li shares edges with 2 Li and 2 Ga, and corners with 3 Na, 2 Li (Li–I–Li 110°) and 1 Ga. Through its 6 I, Ga shares edges with 4 Na, 2 Li and 4 Ga, and corners with 4 Na and 1 Li.", "No moments survive from a start with parallel spins.", "The band gap is direct, at the zone-boundary point k = (0.5, 0, −0.5). The valence bands are as high at a point near k = (0.54, 0.05, −0.37), to within 0.01 eV. Here k is in the reciprocal axes of the conventional cell."], "on_the_method": {"known_error": "On compounds with a large volume per atom in our tests, it missed measured formation enthalpies by 0.06 eV per atom and volumes by 1.7% on average. Its competing phases and elements may have used any of our builds. Put on one zero, their energies agreed within 0.13 meV per atom in nine of ten, but about one magnetic run in fifty ended in another state."}}, "run_times": {"relaxation_and_ground_state": ["The learned potential PET-MAD, first guess at the structure, which DFT may not use (12 atoms): 11 s on 4 vCPUs (AMD EPYC).", "Our DFT code, r²SCAN+rVV10 single point, 3 runs (12 atoms): from 13 s (16 k-points) to 43 s (24 k-points, spin-polarised) on 4 vCPUs (Intel Xeon), summing to 96 s.", "Our DFT code, r²SCAN+rVV10 relaxation, 5 runs (12 atoms): from 8 s (16 k-points, 6 steps) to 26 s (30 k-points, 8 steps) on 16 vCPUs (Intel Xeon), summing to 75 s.", "Our DFT code, r²SCAN+rVV10 single point with band energies, 3 runs (12 atoms, 30 k-points): from 11 s (bands at 57 k-points) to 12 s (bands at 34 k-points) on 16 vCPUs (Intel Xeon), summing to 34 s.", "Our DFT code, r²SCAN+rVV10+SOC single point with band energies (12 atoms, 16 k-points, bands at 13 k-points): 18 s on 16 vCPUs (Intel Xeon).", "Together these used 41 vCPU-minutes."]}}